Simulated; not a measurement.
{"material": "amorphous Hf₁O₁.₇₁N₀.₁₉ on monolayer MoSe₂", "family": "amorphous insulators on monolayer channels", "design": {"channel": "MoSe2", "host": "Hf", "guest": null, "share": 0.3, "nitrogen": 0.1}, "what": "one periodic stack of amorphous Hf₁O₁.₇₁N₀.₁₉ and monolayer MoSe₂, with two interfaces", "formula": "Hf41Mo12H8N8O74Se24", "method": "A stack is periodic, with one perfect trigonal prismatic sheet of 12 formula units between the two faces of a film of the insulator. The film was melted and quenched alone by the learned potential PET-MAD, with every mass set to 25 u, and four hydrogens on each face, which extra anions balance (two H₂O in an oxide). Restraints kept it within 21 Å, the anions apart, and each hydrogen on an anion near its face. That potential, with D3's dispersion, laid the sheet on the film and set the stack's height. Then r²SCAN+rVV10 relaxed its atoms for up to about eight steps at Γ, and r²SCAN at one other k-point lined up the sheet and the film's middle by the potentials at their atoms. The insulator's edges are medians over 6 cells of the glass alone, which PET-MAD quenched and r²SCAN relaxed. They are from PBE0 with 1/ε∞ of exact exchange, in one snapshot of PET-MAD's zero-point and 300 K vibrations. The sheet is cut from the 2H crystal, as r²SCAN+rVV10 relaxes that. Its edges are the free sheet's in HSE06, each moved as spin–orbit coupling moves r²SCAN's. The code is our DFT code, but for the crystal, the spin–orbit shifts and the glass's ε∞, which are VASP's.", "check_against_measurements": {"summary": "This method failed its check, against 20 barriers for holes by photoemission on MoS₂ and WS₂ of one or more layers. A change of insulator was 1.31 eV off (root mean square), where 0.5 was allowed and predicting no change gives 1.28. The values were 1.0 eV off, and the worst, one each of TiO₂ and ZnO, 2.5 eV. Three changes of channel on silica were 0.95 eV off, against 0.57. Six conduction edges by internal photoemission were from 0.4 eV too low to 1.4 eV too high. These figures are from before hydrogen was tethered to the anions in the melt. The channel's gap, which the barrier for electrons subtracts, is unchecked, as are the density, the permittivity and the bonds.", "properties": {}}, "caveats": ["The barriers rest on the dipoles of the film's faces, which the potential and the assumed amount of hydrogen set, and the standard errors leave that out. The potential feels no long-range field, and nothing keeps a film unpolarised. So a stack's barriers are for the film's middle, between faces whose own can differ by 2 eV. An insulator that is grown on a sheet may meet it quite differently, and its screening of the sheet's gap isn't included.", "A stack has a gap if r²SCAN gives it over 0.3 eV at its one k-point. The others are averaged in, and the mean is unsound if they are the majority.", "By our own rule, a cell is partly crystallised if its cations' strongest Bragg peak is over half a perfect crystal's. Glassy ones have 0.15 to 0.4 of it, and some lie between.", "The hybrid's gaps of these glasses can miss those of real films by about 2 eV either way. Silica's is 9.9 eV against a measured 8.9 (Afanas'ev and Stesmans, 2000).", "The quick quench leaves defects in some films, such as molecules of water, or silicon with under four anions."], "this_stack": {"electron_barrier_ev": 2.265, "hole_barrier_ev": 1.231, "r2scan_gap_at_one_k_point_ev": 1.924}, "mean_of_all_stacks": {"electron_barrier_ev": 1.956, "hole_barrier_ev": 1.54, "percent_with_a_gap": 100.0}, "partly_crystallised": false, "strongest_bragg_peak_of_the_cations": 0.256, "closest_pair_across_without_hydrogen": {"atoms": "Se–O", "angstrom": 2.87}, "hydrogens_on_no_anion": 0, "oxygens_with_two_or_more_hydrogens": 0, "quench_ps": 14.1, "structure_from_learned_potential": {"lattice_angstrom": [[11.46, 0.0, 0.0], [-5.73, 9.924, 0.0], [0.0, 0.0, 22.429]], "sites_fractional": [["Mo", 0.1575, 0.7003, 0.0855], ["Se", 0.8251, 0.3662, 0.014], ["Se", 0.825, 0.3676, 0.1593], ["Mo", 0.325, 0.0343, 0.0854], ["Se", 0.9906, 0.6999, 0.0114], ["Se", 0.9915, 0.7023, 0.1593], ["Mo", 0.1598, 0.2017, 0.0852], ["Se", 0.8257, 0.8706, 0.0111], ["Se", 0.8254, 0.8706, 0.1571], ["Mo", 0.324, 0.534, 0.0853], ["Se", 0.9934, 0.2022, 0.0112], ["Se", 0.9934, 0.1995, 0.1588], ["Mo", 0.4901, 0.8673, 0.0844], ["Se", 0.1571, 0.5334, 0.0117], ["Se", 0.1584, 0.5343, 0.16], ["Mo", 0.4909, 0.3684, 0.0859], ["Se", 0.1596, 0.0353, 0.0116], ["Se", 0.1579, 0.0338, 0.1591], ["Mo", 0.6579, 0.7036, 0.0845], ["Se", 0.3262, 0.3687, 0.0117], ["Se", 0.3248, 0.3682, 0.1594], ["Mo", 0.8258, 0.0362, 0.0844], ["Se", 0.4901, 0.7007, 0.0105], ["Se", 0.4909, 0.7017, 0.158], ["Mo", 0.6573, 0.1999, 0.0862], ["Se", 0.3233, 0.8671, 0.0112], ["Se", 0.3238, 0.8673, 0.1587], ["Mo", 0.8254, 0.5353, 0.086], ["Se", 0.4923, 0.202, 0.012], ["Se", 0.4901, 0.201, 0.1594], ["Mo", 0.9919, 0.8683, 0.0848], ["Se", 0.6584, 0.5355, 0.0123], ["Se", 0.6588, 0.5385, 0.1589], ["Mo", 0.993, 0.3666, 0.0865], ["Se", 0.6574, 0.0351, 0.011], ["Se", 0.6577, 0.0323, 0.1586], ["O", 0.4616, 0.9841, 0.6208], ["N", 0.9826, 0.8552, 0.5549], ["N", 0.9952, 0.2838, 0.4351], ["Hf", 0.6197, 0.9543, 0.5952], ["O", 0.8267, 0.6179, 0.6089], ["O", 0.842, 0.7926, 0.2798], ["Hf", 0.0643, 0.3273, 0.3492], ["Hf", 0.9306, 0.2612, 0.544], ["Hf", 0.0459, 0.3187, 0.8041], ["O", 0.5169, 0.1157, 0.7264], ["O", 0.8185, 0.3471, 0.5102], ["Hf", 0.3741, 0.4339, 0.8105], ["N", 0.2781, 0.462, 0.3548], ["O", 0.9025, 0.2593, 0.2836], ["O", 0.0353, 0.1497, 0.5345], ["Hf", 0.0601, 0.7999, 0.784], ["O", 0.856, 0.6527, 0.7886], ["Hf", 0.0533, 0.738, 0.613], ["Hf", 0.9339, 0.8014, 0.465], ["Hf", 0.985, 0.4737, 0.4461], ["O", 0.1644, 0.6159, 0.4222], ["O", 0.2279, 0.9756, 0.7517], ["O", 0.7385, 0.0875, 0.5157], ["N", 0.8514, 0.9339, 0.4462], ["Hf", 0.771, 0.7708, 0.5826], ["O", 0.5876, 0.5106, 0.7163], ["N", 0.1374, 0.9412, 0.8619], ["O", 0.4201, 0.8571, 0.7572], ["O", 0.4073, 0.5906, 0.753], ["O", 0.9491, 0.1984, 0.7178], ["Hf", 0.7124, 0.5169, 0.4446], ["N", 0.2283, 0.7234, 0.6703], ["O", 0.2225, 0.1948, 0.4277], ["O", 0.188, 0.2782, 0.7606], ["O", 0.0237, 0.1407, 0.8447], ["O", 0.9463, 0.3357, 0.8818], ["O", 0.8038, 0.6947, 0.3854], ["Hf", 0.2999, 0.7496, 0.4721], ["Hf", 0.5576, 0.3067, 0.7247], ["O", 0.4744, 0.118, 0.4131], ["O", 0.5709, 0.5801, 0.5921], ["O", 0.3471, 0.22, 0.3379], ["Hf", 0.7858, 0.3381, 0.3213], ["O", 0.1968, 0.7431, 0.5528], ["O", 0.9851, 0.9483, 0.7712], ["Hf", 0.7556, 0.4088, 0.592], ["Hf", 0.6562, 0.9041, 0.4465], ["Hf", 0.492, 0.6087, 0.5168], ["O", 0.4408, 0.8153, 0.2905], ["O", 0.2155, 0.9486, 0.6218], ["Hf", 0.7919, 0.615, 0.7034], ["O", 0.2802, 0.1125, 0.5294], ["Hf", 0.372, 0.373, 0.3955], ["O", 0.2836, 0.2581, 0.6155], ["O", 0.994, 0.1165, 0.3468], ["O", 0.8034, 0.2613, 0.6136], ["Hf", 0.1173, 0.0576, 0.5861], ["O", 0.2537, 0.9029, 0.4637], ["O", 0.5748, 0.4629, 0.3788], ["O", 0.3875, 0.2664, 0.7655], ["O", 0.7565, 0.4706, 0.2836], ["N", 0.1156, 0.4552, 0.7225], ["O", 0.6754, 0.8605, 0.3563], ["O", 0.0565, 0.9333, 0.4008], ["O", 0.7359, 0.6727, 0.4979], ["O", 0.9882, 0.531, 0.6211], ["O", 0.4821, 0.9169, 0.5125], ["Hf", 0.3409, 0.9305, 0.693], ["O", 0.7418, 0.3555, 0.4072], ["O", 0.7471, 0.7605, 0.677], ["O", 0.0564, 0.0862, 0.6644], ["N", 0.7386, 0.9405, 0.7832], ["O", 0.5156, 0.1646, 0.5336], ["O", 0.0706, 0.4608, 0.5242], ["O", 0.8102, 0.9609, 0.6084], ["O", 0.7781, 0.4673, 0.9039], ["O", 0.4375, 0.8252, 0.4013], ["Hf", 0.1872, 0.5645, 0.6023], ["O", 0.6134, 0.1546, 0.2915], ["O", 0.223, 0.4597, 0.8389], ["Hf", 0.7625, 0.3179, 0.8495], ["Hf", 0.4478, 0.6696, 0.3465], ["Hf", 0.4397, 0.2956, 0.557], ["O", 0.6415, 0.1235, 0.8413], ["Hf", 0.6469, 0.1835, 0.4682], ["Hf", 0.5054, 0.6177, 0.6732], ["Hf", 0.8676, 0.9086, 0.3499], ["O", 0.5613, 0.3213, 0.6286], ["O", 0.634, 0.8127, 0.5322], ["Hf", 0.3497, 0.9792, 0.5483], ["Hf", 0.1658, 0.3021, 0.673], ["O", 0.5234, 0.7807, 0.6385], ["Hf", 0.6071, 0.0108, 0.7676], ["O", 0.4183, 0.413, 0.4885], ["O", 0.5411, 0.6132, 0.2914], ["O", 0.3082, 0.9615, 0.3314], ["O", 0.6618, 0.3885, 0.8013], ["O", 0.7748, 0.4265, 0.6899], ["Hf", 0.4872, 0.9881, 0.3486], ["Hf", 0.9229, 0.361, 0.689], ["O", 0.1422, 0.6919, 0.8019], ["Hf", 0.0251, 0.1233, 0.4443], ["Hf", 0.8485, 0.9946, 0.6997], ["Hf", 0.7229, 0.5767, 0.8589], ["Hf", 0.8714, 0.9466, 0.8388], ["O", 0.2936, 0.2489, 0.867], ["Hf", 0.2679, 0.0412, 0.3994], ["O", 0.6394, 0.4124, 0.52], ["O", 0.8163, 0.7736, 0.881], ["Hf", 0.1913, 0.1142, 0.7976], ["O", 0.9776, 0.4459, 0.3514], ["O", 0.9195, 0.6106, 0.4608], ["O", 0.0534, 0.3403, 0.6174], ["O", 0.6666, 0.0701, 0.4031], ["O", 0.3337, 0.6266, 0.5312], ["Hf", 0.2524, 0.6436, 0.7502], ["Hf", 0.7082, 0.6104, 0.3069], ["O", 0.9984, 0.7571, 0.6958], ["O", 0.3142, 0.5005, 0.6399], ["O", 0.5184, 0.6679, 0.4308], ["O", 0.533, 0.5276, 0.8604], ["O", 0.6908, 0.0307, 0.6832], ["O", 0.8725, 0.334, 0.778], ["H", 0.4487, 0.8121, 0.2477], ["H", 0.4125, 0.2313, 0.3083], ["H", 0.8664, 0.173, 0.2644], ["H", 0.5798, 0.1572, 0.252], ["H", 0.2242, 0.9458, 0.8765], ["H", 0.2368, 0.2414, 0.9001], ["H", 0.0814, 0.9231, 0.8996], ["H", 0.9951, 0.3749, 0.918]]}, "structure_after_r2scan": {"lattice_angstrom": [[11.46, 0.0, 0.0], [-5.73, 9.924, 0.0], [0.0, 0.0, 22.429]], "sites_fractional": [["Mo", 0.2132, 0.759, 0.0853], ["Se", 0.8833, 0.4275, 0.0128], ["Se", 0.8814, 0.4257, 0.1598], ["Mo", 0.3802, 0.0919, 0.0845], ["Se", 0.0457, 0.7574, 0.0111], ["Se", 0.0469, 0.7599, 0.1598], ["Mo", 0.2152, 0.2593, 0.0849], ["Se", 0.8812, 0.9274, 0.0099], ["Se", 0.8814, 0.9282, 0.1585], ["Mo", 0.3809, 0.5924, 0.0849], ["Se", 0.0497, 0.261, 0.0109], ["Se", 0.0491, 0.2584, 0.1593], ["Mo", 0.5467, 0.9258, 0.0836], ["Se", 0.2138, 0.5925, 0.0111], ["Se", 0.2155, 0.5936, 0.1599], ["Mo", 0.546, 0.4256, 0.0851], ["Se", 0.2138, 0.0921, 0.0107], ["Se", 0.2138, 0.0918, 0.1591], ["Mo", 0.7145, 0.7613, 0.0846], ["Se", 0.3807, 0.4261, 0.0104], ["Se", 0.3799, 0.4257, 0.1594], ["Mo", 0.882, 0.0938, 0.0841], ["Se", 0.5471, 0.7588, 0.0098], ["Se", 0.5479, 0.7607, 0.158], ["Mo", 0.7147, 0.2599, 0.085], ["Se", 0.3788, 0.9249, 0.0101], ["Se", 0.3808, 0.9263, 0.1585], ["Mo", 0.8802, 0.5925, 0.0859], ["Se", 0.5473, 0.2594, 0.0107], ["Se", 0.5462, 0.2583, 0.1588], ["Mo", 0.0467, 0.9257, 0.0848], ["Se", 0.7133, 0.5929, 0.0117], ["Se", 0.712, 0.5935, 0.1589], ["Mo", 0.0491, 0.4263, 0.0862], ["Se", 0.7146, 0.094, 0.0099], ["Se", 0.7137, 0.091, 0.1577], ["O", 0.4456, 0.9664, 0.6206], ["N", 0.9672, 0.8399, 0.5552], ["N", 0.9809, 0.2678, 0.4345], ["Hf", 0.6066, 0.9406, 0.5959], ["O", 0.8101, 0.6017, 0.6092], ["O", 0.827, 0.7796, 0.2784], ["Hf", 0.048, 0.3107, 0.3487], ["Hf", 0.9173, 0.2445, 0.5448], ["Hf", 0.0278, 0.2997, 0.8053], ["O", 0.5005, 0.0995, 0.7254], ["O", 0.8052, 0.3305, 0.5102], ["Hf", 0.3566, 0.4162, 0.8115], ["N", 0.2647, 0.4466, 0.3549], ["O", 0.883, 0.2414, 0.2836], ["O", 0.0224, 0.1346, 0.5341], ["Hf", 0.0429, 0.7823, 0.7837], ["O", 0.8393, 0.636, 0.7892], ["Hf", 0.0371, 0.7203, 0.6133], ["Hf", 0.9206, 0.7852, 0.4652], ["Hf", 0.9702, 0.4568, 0.4461], ["O", 0.1482, 0.6008, 0.4224], ["O", 0.2109, 0.9577, 0.7517], ["O", 0.7243, 0.0714, 0.5157], ["N", 0.8382, 0.9192, 0.4464], ["Hf", 0.7562, 0.756, 0.5828], ["O", 0.5713, 0.4938, 0.7161], ["N", 0.1194, 0.9247, 0.8617], ["O", 0.4052, 0.8396, 0.7557], ["O", 0.3886, 0.5711, 0.7534], ["O", 0.9357, 0.1809, 0.7173], ["Hf", 0.6967, 0.5016, 0.4448], ["N", 0.2105, 0.706, 0.6697], ["O", 0.2115, 0.1813, 0.428], ["O", 0.1714, 0.2623, 0.7615], ["O", 0.008, 0.1224, 0.8457], ["O", 0.9254, 0.3178, 0.8822], ["O", 0.7913, 0.6807, 0.3846], ["Hf", 0.284, 0.735, 0.4721], ["Hf", 0.5412, 0.2907, 0.7244], ["O", 0.458, 0.1009, 0.4148], ["O", 0.5519, 0.5614, 0.592], ["O", 0.333, 0.2041, 0.337], ["Hf", 0.7696, 0.3237, 0.3221], ["O", 0.1798, 0.7256, 0.5524], ["O", 0.9656, 0.931, 0.7704], ["Hf", 0.7426, 0.3928, 0.5919], ["Hf", 0.6445, 0.8894, 0.4465], ["Hf", 0.4787, 0.5949, 0.5162], ["O", 0.4324, 0.8033, 0.2896], ["O", 0.2, 0.9323, 0.6213], ["Hf", 0.7756, 0.5986, 0.7036], ["O", 0.2678, 0.0997, 0.5302], ["Hf", 0.3589, 0.3577, 0.3948], ["O", 0.2706, 0.246, 0.616], ["O", 0.982, 0.1026, 0.3465], ["O", 0.7878, 0.2431, 0.6134], ["Hf", 0.1041, 0.0433, 0.5867], ["O", 0.2363, 0.8873, 0.4644], ["O", 0.5611, 0.4499, 0.3781], ["O", 0.3705, 0.2494, 0.7648], ["O", 0.7396, 0.4543, 0.2831], ["N", 0.0952, 0.4359, 0.7254], ["O", 0.6642, 0.8482, 0.3562], ["O", 0.0429, 0.9215, 0.4018], ["O", 0.7217, 0.6585, 0.4977], ["O", 0.9712, 0.5131, 0.6202], ["O", 0.4672, 0.9033, 0.5117], ["Hf", 0.3247, 0.9141, 0.6926], ["O", 0.7248, 0.3386, 0.4076], ["O", 0.7302, 0.7439, 0.6774], ["O", 0.0456, 0.0708, 0.6654], ["N", 0.7235, 0.9262, 0.784], ["O", 0.5031, 0.1511, 0.5349], ["O", 0.0565, 0.443, 0.5238], ["O", 0.798, 0.9469, 0.6087], ["O", 0.7541, 0.4433, 0.9058], ["O", 0.4189, 0.8082, 0.4005], ["Hf", 0.1723, 0.5487, 0.6004], ["O", 0.5971, 0.1408, 0.2922], ["O", 0.2042, 0.436, 0.8425], ["Hf", 0.7404, 0.2961, 0.8496], ["Hf", 0.4317, 0.6543, 0.3465], ["Hf", 0.4272, 0.2837, 0.5576], ["O", 0.617, 0.103, 0.843], ["Hf", 0.6313, 0.1668, 0.4693], ["Hf", 0.49, 0.6019, 0.6737], ["Hf", 0.8549, 0.8939, 0.3496], ["O", 0.5477, 0.3066, 0.6288], ["O", 0.6198, 0.7979, 0.5324], ["Hf", 0.336, 0.9653, 0.5483], ["Hf", 0.1508, 0.2872, 0.6739], ["O", 0.5111, 0.7652, 0.6378], ["Hf", 0.5908, 0.9952, 0.7677], ["O", 0.4084, 0.3999, 0.4875], ["O", 0.5282, 0.6018, 0.2909], ["O", 0.2934, 0.946, 0.3317], ["O", 0.6461, 0.3719, 0.8009], ["O", 0.76, 0.4106, 0.6903], ["Hf", 0.4719, 0.972, 0.3488], ["Hf", 0.9044, 0.3414, 0.6899], ["O", 0.1259, 0.6757, 0.8014], ["Hf", 0.0133, 0.1082, 0.4442], ["Hf", 0.8354, 0.9782, 0.7006], ["Hf", 0.7068, 0.5587, 0.8601], ["Hf", 0.855, 0.9292, 0.8395], ["O", 0.2772, 0.2309, 0.8669], ["Hf", 0.2541, 0.0269, 0.3996], ["O", 0.6273, 0.3978, 0.52], ["O", 0.7995, 0.7563, 0.8823], ["Hf", 0.1751, 0.0973, 0.7967], ["O", 0.9617, 0.4294, 0.3514], ["O", 0.9024, 0.593, 0.4607], ["O", 0.0388, 0.3251, 0.6181], ["O", 0.6495, 0.0534, 0.4033], ["O", 0.3195, 0.6114, 0.53], ["Hf", 0.2352, 0.6267, 0.7492], ["Hf", 0.6946, 0.5974, 0.3062], ["O", 0.9819, 0.7399, 0.6959], ["O", 0.2971, 0.4873, 0.6412], ["O", 0.5062, 0.6566, 0.4304], ["O", 0.5179, 0.5102, 0.8606], ["O", 0.6764, 0.0141, 0.684], ["O", 0.8459, 0.3025, 0.7778], ["H", 0.4666, 0.8077, 0.2498], ["H", 0.397, 0.2141, 0.3069], ["H", 0.8433, 0.1528, 0.2663], ["H", 0.5612, 0.149, 0.2542], ["H", 0.2062, 0.9305, 0.8768], ["H", 0.2164, 0.2226, 0.8985], ["H", 0.0629, 0.908, 0.8991], ["H", 0.9784, 0.3641, 0.9166]]}, "definitions": "The barrier for holes is the channel's valence edge less the insulator's, and that for electrons is the insulator's conduction edge less the channel's. By our own rule, the glass's valence edge passes over one filled level for every 20 anions, which in oxides usually puts it 0.2 to 0.7 eV under the highest, and with nitrogen can put it further. Its conduction edge passes over up to as many empty levels that are spread over fewer than ten atoms.", "run_times": ["r²SCAN and HSE06 on the channel in our DFT code, 2 runs (3 to 12 atoms): 10 to 58 s each on 16 vCPUs (AMD EPYC).", "melt, quench and vibrations of the glass with PET-MAD, 6 runs (99 atoms): 1,754 to 2,446 s each on 4 vCPUs (AMD EPYC).", "r²SCAN relaxation of the glass in our DFT code, 6 runs (99 atoms): 129 to 827 s each on 16 vCPUs (AMD EPYC, Intel Xeon).", "levels of the glass in our DFT code, once with HSE06 and twice with dielectric-dependent PBE0, 6 runs (99 atoms): 423 to 873 s each on 16 vCPUs (AMD EPYC, Intel Xeon).", "melt and quench of the film with PET-MAD, 16 runs (131 atoms): 1,026 to 1,591 s each on 4 vCPUs (AMD EPYC, Intel Xeon).", "relaxation of the sheet on the film with PET-MAD and D3, 16 runs (167 atoms): 233 to 711 s each on 4 vCPUs (AMD EPYC, Intel Xeon).", "r²SCAN+rVV10 relaxation of the stack in our DFT code, 16 runs (167 atoms): 104 to 283 s each on 16 vCPUs (AMD EPYC, Intel Xeon)."]}